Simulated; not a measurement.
{"formula": "Au0.254Rh0.746", "space_group": "Fm-3m", "property": "random alloy", "of": {"alloy": "Au1-xRhx", "x": 0.746}, "method": {"name": "r²SCAN on a special quasirandom cell of 63 atoms, at 0 K and without the entropy of mixing", "program": "The DFT code, and icet 4.0 for the arrangement", "known_error": "In our tests on six alloys of two metals, the mixing energy missed the measured or fitted one by 17 meV per atom on average, and by 48 in Cu–Au."}, "notes": ["Neither end member was found to have moments, and the cell was calculated without spin.", "The distances are means over each shared site's 12 nearest atoms.", "The formation energy is relative to fcc Rh and fcc Au.", "Our list of phases has no other structure of this formula, so none was compared."], "structure": {"cell": {"a": 3.885}, "sites": [[{"Au": 0.254, "Rh": 0.746}, "4a", 0, 0, 0]], "relaxed_in": "r²SCAN", "starting_structure": "one between the relaxed Au and Rh, both begun in the structure of Au, which is a measured one from the Crystallography Open Database"}, "values": {"mixing_energy_meV_per_atom": 134.9, "interaction_parameter_eV_per_shared_site": 0.712, "formation_energy_eV_per_atom": 0.135, "density_g_per_cm3": 14.36, "volume_Å3_per_atom": 14.66, "volume_above_vegards_law_percent": 0.2, "mean_nearest_neighbour_distances_Å": {"Au–Au": 2.78, "Au–Rh": 2.78, "Rh–Rh": 2.72}}, "ground_state": {"method": "r²SCAN", "program": "dft", "energy_above_hull_meV_per_atom": 135}, "notes_on_the_results": {"notes": ["The mixing energy takes the end members on their usual meshes, and would be 135.7 meV per atom with them on the cell's own k-points. In our tests on small cells of metals, the k-points left errors of up to 4 meV per atom in the mixing energy.", "The structure is the supercell's average, in Au's symmetry, and the atoms lie up to 0.15 Å from its sites. A learned potential took the relaxation's first steps, and DFT finished it."]}, "run_times": {"this_property": ["r²SCAN single point, 11 runs: from 1 s (1 atom, 14×14×14 k-mesh, light settings) to 26 s (1 atom, 7,560 k-points) on 4 vCPUs, summing to 78 s.", "r²SCAN single point (63 atoms, 120 k-points): 48 min on 16 vCPUs (AMD EPYC).", "r²SCAN relaxation, 7 runs (1 atom): from 1 s (14×14×14 k-mesh, 2 steps) to 22 s (12×12×12 k-mesh, spin-polarised, 9 steps) on 4 vCPUs, summing to 64 s.", "r²SCAN relaxation (63 atoms, 48 k-points, 5 steps): 52 min on 16 vCPUs (AMD EPYC).", "r²SCAN single point with band energies, 2 runs (1 atom): 2 s (14×14×14 k-mesh, bands at 332 k-points) and 3 s (15×15×15 k-mesh, bands at 413 k-points) on 4 vCPUs.", "r²SCAN single point with density of states (1 atom, 20×20×20 k-mesh): 2 s on 4 vCPUs (Intel Xeon).", "r²SCAN+SOC single point with density of states (1 atom, 20×20×20 k-mesh): 10 s on 4 vCPUs (Intel Xeon).", "The learned potential PET-MAD, first guess at the structure, which DFT may not use (1 atom): 11 s on 4 vCPUs (AMD EPYC).", "The learned potential PET-MAD, relaxations of the shaken end members, with the choice of their supercell (63 atoms): 40 s on 4 vCPUs (AMD EPYC).", "icet and the learned potential PET-MAD, search for a special quasirandom structure, and its relaxation to start DFT from (63 atoms): 36 s on 4 vCPUs (AMD EPYC).", "Together these used 27 vCPU-hours.", "Of these, the runs added for a random alloy's supercell used 27 vCPU-hours.", "Its runs, timed or not, include those on its pure end members."]}}